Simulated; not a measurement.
{"formula": "BaZnOSe", "space_group": "Cmcm", "property": "dielectric response", "method": {"name": "r²SCAN perturbation theory, at 0 K", "program": "dft", "known_error": "In our tests against measurements, in r²SCAN, electronic permittivities of main-group and closed-shell compounds were typically 4% too high (65 crystals), and static ones under 20 were 4% off (85, mostly measured at room temperature)."}, "notes": ["The indices and the reflectance, at normal incidence, hold well below the gap and above the vibrations, and the polarisability is by Clausius and Mossotti's relation. A single permittivity is a mean over directions, and the single index and the reflectance follow from the mean electronic permittivity. The principal indices are listed lowest first, and the birefringence is their spread.", "Tensors have x along a and y in the plane of a and b, and a Born tensor is that of the atom at its site's listed position, with a row for each direction of the field.", "The listed frequencies are harmonic, at Γ and transverse, with each degenerate set given once. Stability away from Γ wasn't calculated.", "The remaining notes are on the crystal's structure and ground state.", "The gap of an oxide of Zn, Cd, In or tetravalent Sn in r²SCAN is often half the real one."], "values": {"static_permittivity": 19.0, "electronic_permittivity": 5.17, "ionic_permittivity": 13.8, "refractive_index": 2.27, "principal_refractive_indices": [2.192, 2.239, 2.385], "birefringence": 0.193, "reflectance_below_the_gap": 0.151, "electronic_polarisability_Å3_per_formula_unit": 11.6, "static_permittivity_tensor": [[20.5, 0, 0], [0, 13.1, 0], [0, 0, 23.3]], "electronic_permittivity_tensor": [[5.69, 0, 0], [0, 5.01, 0], [0, 0, 4.81]], "born_charges_e": [{"site": "Ba", "mean": 2.71, "tensor": [[2.6, 0, 0], [0, 2.78, 0], [0, 0, 2.76]]}, {"site": "Zn", "mean": 2.03, "tensor": [[2.34, 0, 0], [0, 1.94, 0], [0, 0, 1.82]]}, {"site": "O", "mean": -2.62, "tensor": [[-2.28, 0, 0], [0, -2.69, -0.53], [0, -0.63, -2.9]]}, {"site": "Se", "mean": -2.12, "tensor": [[-2.66, 0, 0], [0, -2.04, 0], [0, 0, -1.68]]}], "infrared_active_frequencies_cm-1": [58, 93, 111, 119, 145, 183, 193, 214, 281, 483, 596], "permittivity_that_each_adds": [3.44, 2.41, 1.77, 1.67, 0.68, 2.33, 0.26, 0.18, 0.54, 0.37, 0.14], "other_optical_frequencies_cm-1": [60, 80, 87, 104, 131, 140, 167, 205, 216, 238], "highest_polar_longitudinal_frequency_cm-1": 625}, "structure": {"cell": {"a": 4.082, "b": 13.255, "c": 6.187}, "sites": [["Ba", "4c", 0, 0.3977, 0.25], ["Zn", "4c", 0, 0.0932, 0.25], ["O", "4a", 0, 0, 0], ["Se", "4c", 0, 0.6934, 0.25]], "relaxed_in": "r²SCAN", "starting_structure": "a calculated one from the Open Quantum Materials Database"}, "ground_state": {"method": "r²SCAN", "program": "dft", "energy_above_hull_meV_per_atom": 25, "magnetic_order": "none"}, "notes_on_the_results": {"notes": ["Of the 13.8 that the ions add to the mean permittivity, 3.44 comes from the vibration at 58 cm⁻¹ (kinetic energy 54% O, 26% Zn and 12% Se), 2.41 from that at 93 cm⁻¹ (54% Ba, 27% Se and 15% Zn) and 2.33 from that at 183 cm⁻¹ (80% O and 20% Zn). The polar vibrations' mean frequency, weighted by what each adds and taken over inverse squares, is 90 cm⁻¹.", "The lowest optical vibration's kinetic energy is 54% O, 26% Zn and 12% Se, and the highest one's 96% O.", "The structure's symmetry forbids piezoelectricity."]}, "run_times": {"this_property": ["r²SCAN DFPT Γ-point phonons, permittivity and Born charges with their ground state (8 atoms, 120 k-points, further k-points of its own for the field's response): 37 s on 16 vCPUs (AMD EPYC).", "r²SCAN DFPT Γ-point phonons with their ground state (8 atoms, 384 k-points): 39 s on 16 vCPUs (AMD EPYC).", "Together these used 20 vCPU-minutes."]}}